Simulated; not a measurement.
{"step": "CCHCHC* → CHCHC* + C*", "face": "Pt(111)", "about": "Part of a network of reactions for the thermal atomic layer deposition of Pt on itself. The slab was cut from the crystal at rev-vdW-DF2's lattice (a = 3.954 Å), and is 6.8 Å thick, with its lowest 50% of atoms held. In rev-vdW-DF2's tests of this slab with Cl, CO and an adatom, a finer k-mesh than the energies' moved an energy of adsorption by up to 0.02 eV (1.5%), a wider cell (where the site was the same) by 0.03 eV (1.7%), and more held layers by 0.04 eV (2.7%), where the percentages are of those energies' mean size.", "method": "Plane-wave PAW DFT in our DFT code. rev-vdW-DF2 made the structures and vibrations, from starts that learned potentials proposed, and r²SCAN+rVV10, optB88-vdW and RPBE are single points on those structures. optB88-vdW is close kin to rev-vdW-DF2, so their agreement shows little, and RPBE has no dispersion, so it binds large fragments too weakly. A star marks what is adsorbed. Each fragment is alone in its cell on a clean face, where a film that grows is crowded and rough. Energies are electronic, with no zero-point energy unless they say so. The slab is Pt76, with its lowest 38 atoms held, in a cell of 1.29 nm² by 22.5 Å, with a dipole correction. Its k-mesh is 2×2 shifted for structures and 3×3 shifted for energies, which are extrapolated from a Gaussian smearing of 0.2 eV. Each energy had a search for lower electronic states. rev-vdW-DF2's also tested for a magnet, and the other methods have spin only where it found one. Wavenumbers are with the slab held still, so by the reduced mass the stretch of a bond to one of its atoms is too low, by up to about half where that atom is much the lighter. Reactants and products are each at their lowest found, and apart, from runs that aren't among those timed here. Atoms count as bonded within 1.22 times the sum of their covalent radii plus 0.1 Å, and hollows of different stacking aren't told apart.", "search": "The learned potential PET-MAD began 18 scans and 40 guesses with the bonds half made, and refined the lowest, which it also tried at 24 other places. Another learned potential climbed from 32 copies of the lowest tops. DFT tried 3 of the lowest paths, and a lower one may exist. Moves between sites and conformers are taken to be faster than the step. One calculator jumped between all these structures, which is the likely cause of any warning on its trajectory's energy.", "known_errors": ["Against 15 barriers of small molecules on Ru, Rh, Ir and NiAl, derived from measurements (three are those of functionals that match molecular beams, one of them RPBE), the mean absolute error was 0.41 eV (46% of the mean size) in rev-vdW-DF2, 0.50 (55%) in r²SCAN+rVV10, 0.35 (39%) in optB88-vdW and 0.16 (18%) in RPBE. On average rev-vdW-DF2 put the 7 from the gas 0.56 eV (77%) too low, the 5 splittings on the surface 0.29 eV (31%) too low and the 3 recombinations 0.28 eV (22%) too high. In rev-vdW-DF2, 29 differences between them of over 0.2 eV (0.87 on average) were 58% off, and 86% had the right sign. So rev-vdW-DF2 missed our pass mark (0.2 eV and 25%, with differences under 50% off and 85% right in sign). RPBE met it. Trends between faces are barely tested. No measured case had a halogen, a precursor or a large ligand, or was on Mo or a silicide.", "A random 162 steps were searched again on PET-MAD alone, about three times as hard and from another seed. In rev-vdW-DF2 its top was over 0.1 eV lower (about 14% of a typical barrier) in 24, and that much higher in 11. Only 10 of the lower ones were converged saddles that lead to the products, and those were at most 0.5 eV lower.", "As a test of the program alone, VASP made r²SCAN+rVV10 single points on the same structures for 1099 steps of smaller fragments without spin. Its barriers differed from our DFT code's by a mean 0.004 eV (0.6% of their mean size), and by at most 0.03."], "outcome": "The top is a saddle that was converged on DFT's forces, with a negative curvature along its mode. DFT relaxations from its two sides gave the structures before and after it. Those could stop at 0.05 eV/Å, so either may be a shelf and no true minimum.", "top_above_the_reactants_eV": {"rev-vdW-DF2": 1.83, "r²SCAN+rVV10": 1.87, "optB88-vdW": 1.83, "RPBE": 1.85, "range": "0.04 eV, 2% of their mean size (0.04 eV without RPBE)"}, "reaction_energy_eV": {"rev-vdW-DF2": 0.48, "r²SCAN+rVV10": 0.31, "optB88-vdW": 0.5, "RPBE": 0.54, "range": "0.23 eV, 50% of their mean size (0.19 eV without RPBE)", "signs": "agree"}, "rates": {"about": "By transition-state theory, at kT/h over the highest in free energy of the top and the two sides, with no tunnelling, diffusion or count of equivalent paths. Where two fragments meet, a constant is per site, and is to be multiplied by both coverages. The adsorbate's atoms vibrate harmonically on a rigid slab, with imaginary modes and those under 50 cm⁻¹ raised to that, which understates the entropy of what is loosely bound.", "°C": [200, 300, 400], "forward": {"rev-vdW-DF2_zero_point_change_to_the_top_eV": -0.07, "rev-vdW-DF2_prefactor_over_the_top_at_300_°C_per_s": "1.2e+13", "log10_rate_constant_per_s": {"rev-vdW-DF2": [-5.7, -2.4, 0.0], "r²SCAN+rVV10": [-6.2, -2.8, -0.4], "optB88-vdW": [-5.7, -2.4, 0.0], "RPBE": [-6.0, -2.6, -0.2], "range": [0.5, 0.4, 0.4], "range_without_RPBE": [0.5, 0.4, 0.4]}}, "backward": {"rev-vdW-DF2_zero_point_change_to_the_top_eV": -0.04, "rev-vdW-DF2_prefactor_over_the_top_at_300_°C_per_s": "8.3e+12", "log10_rate_constant_per_s": {"rev-vdW-DF2": [-1.1, 1.4, 3.2], "r²SCAN+rVV10": [-3.4, -0.5, 1.5], "optB88-vdW": [-0.9, 1.5, 3.3], "RPBE": [-0.7, 1.7, 3.4], "range": [2.7, 2.2, 1.9], "range_without_RPBE": [2.5, 2.0, 1.8]}}}, "in_rev-vdW-DF2": {"apart": {"CCHCHC*": "C to 3 Pt (×2); C to 1 Pt (×2)", "C*": "C to 3 Pt", "CHCHC*": "C to 3 Pt; C to 1 Pt; C to 2 Pt"}, "along_the_path": {"before": {"eV_against_the_top_on_the_structures_mesh": -1.83, "parting_C4–C6_Å": 1.43, "bonded": "C to 3 Pt (×2); C to 1 Pt (×2)"}, "top": {"eV_against_the_top_on_the_structures_mesh": 0.0, "parting_C4–C6_Å": 2.19, "bonded": "C to 3 Pt (×2); C to 1 Pt (×2)"}, "after": {"eV_against_the_top_on_the_structures_mesh": -0.72, "parting_C4–C6_Å": 2.81, "bonded": "C to 3 Pt (×2); C to 1 Pt; C to 2 Pt"}}, "at_the_top": {"bonds_to_the_slab_Å": {"C1–Pt(s)": [1.97, 2.0, 2.06], "C2–Pt(s)": [2.33], "C4–Pt(s)": [2.06], "C6–Pt(s)": [1.89, 1.95, 1.97]}, "own_bonds_Å": {"C1–C2": 1.45, "C2–H3": 1.1, "C2–C4": 1.4, "C4–H5": 1.09}, "bader_charge_e": -0.41, "bader_charges_e": {"C1": -0.24, "C2": -0.01, "H3": 0.09, "C4": -0.09, "H5": 0.09, "C6": -0.26}, "work_function_eV": {"clean": 5.95, "with_it": 5.34}, "d_band_centre_of_the_bonded_atoms_when_clean_eV": -2.18, "largest_move_of_a_slab_atom_Å": 0.4, "wavenumbers_cm-1": "386i 210 287 380 415 439 502 577 636 675 714 862 1031 1116 1198 1304 3042 3066", "structure_Å": "C1 0.00 0.00 1.10; C2 -0.16 1.01 2.14; H3 -0.79 0.79 3.01; C4 0.55 2.21 2.08; H5 0.55 2.89 2.94; C6 2.29 1.61 0.90; Pt(s) -0.70 -1.61 0.22; Pt(s) -1.11 1.38 0.04; Pt(s) 1.68 -0.02 0.02; Pt(s) 1.12 3.08 0.30; Pt(s) 4.00 1.84 0.11"}}, "run_times": ["a search for a fragment's poses with the learned potential PET-MAD (82 atoms): 671 s on 16 vCPUs (Intel Xeon).", "a search for a step's saddles with the learned potential PET-MAD (82 atoms): 1,520 s on 16 vCPUs (Intel Xeon).", "rev-vdW-DF2 search for a saddle and its ends in our DFT code, with the learned potential PET-MAD choosing the steps (82 atoms): 799 s on 16 vCPUs (AMD EPYC).", "rev-vdW-DF2 relaxation of a slab in our DFT code (76 atoms): 85 s on 16 vCPUs (Intel Xeon).", "rev-vdW-DF2 single point on a slab in our DFT code, with a search for lower electronic states, 3 runs (76 to 82 atoms): 46 to 799 s each on 16 vCPUs (AMD EPYC, Intel Xeon).", "r²SCAN+rVV10 single point on a slab in our DFT code, with a search for lower electronic states, 2 runs (76 to 82 atoms): 208 to 303 s each on 16 vCPUs (AMD EPYC).", "optB88-vdW single point on a slab in our DFT code, with a search for lower electronic states, 2 runs (76 to 82 atoms): 71 to 94 s each on 16 vCPUs (AMD EPYC, Intel Xeon).", "RPBE single point on a slab in our DFT code, with a search for lower electronic states, 2 runs (76 to 82 atoms): 78 to 83 s each on 16 vCPUs (AMD EPYC).", "searches for saddles and their ends with a learned potential, and not DFT (82 atoms): 21 s on one shared H100.", "rev-vdW-DF2 force constants of an adsorbate by finite differences in our DFT code (82 atoms): 833 s on 16 vCPUs (Intel Xeon)."]}